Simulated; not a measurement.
{"formula": "Na2HgGaF8", "space_group": "Cmmm", "property": "relaxed structure and formation energy", "method": {"name": "r²SCAN", "program": "dft", "known_error": "On oxides and halides in our tests, it missed measured formation enthalpies by 0.07 eV per atom and volumes by 1% on average. Its competing phases and elements may have used any of our builds. Put on one zero, their energies agreed within 0.13 meV per atom in nine of ten, but about one magnetic run in fifty ended in another state."}, "notes": ["A learned potential took the relaxation's first steps, and DFT finished it. No distortion of lower symmetry was looked for, except any that an order of spins or orbitals brings, so the crystal may be unstable against one.", "The values with spin–orbit coupling rest on a further run, with no atom moved and the spins started along c. All the others leave it out.", "The hull is built from a list of measured and predicted phases of these elements, in the same method. Most of those were relaxed by a learned potential and then loosely by DFT, which in a few left the potential's cell as it was.", "A label such as F1 counts that element's sites, in the structure's order.", "The formation energy is relative to bcc Na, solid Hg, α-Ga and F₂ molecules.", "Our list of phases has no other structure of this formula, so none was compared.", "Its gap is called direct or indirect in the zone of the magnetic cell, which is twice as large as the crystal's primitive cell and folds its bands.", "r²SCAN can choose the wrong magnetic order, or give one to a crystal that really has none."], "structure": {"cell": {"a": 6.845, "b": 7.147, "c": 6.677}, "sites": [["Na", "4k", 0, 0, 0.2692], ["Hg", "2b", 0.5, 0, 0], ["Ga", "2c", 0.5, 0, 0.5], ["F", "4g", 0.2054, 0, 0], ["F", "4h", 0.232, 0, 0.5], ["F", "8n", 0, 0.3189, 0.2828]], "relaxed_in": "r²SCAN", "before_relaxation": {"source": "a calculated one from the Alexandria database", "space_group": "Cmmm", "cell": {"a": 6.947, "b": 7.335, "c": 6.805}, "sites": [["Na", "4k", 0, 0, 0.2703], ["Hg", "2b", 0.5, 0, 0], ["Ga", "2c", 0.5, 0, 0.5], ["F", "4g", 0.2041, 0, 0], ["F", "4h", 0.2328, 0, 0.5], ["F", "8n", 0, 0.3199, 0.2821]]}}, "values": {"formation_energy_eV_per_atom": -2.407, "energy_above_hull_meV_per_atom": 37, "cohesive_energy_eV_per_atom": 3.45, "band_gap_eV": 0.78, "gap_is_direct": false, "least_direct_gap_eV": 0.8, "density_g_per_cm3": 4.76, "volume_Å3_per_atom": 13.61, "magnetic_order": "antiferromagnetic", "kind_of_order_is_decided_in_this_method": true, "net_moment_μB_per_formula_unit": 0.0, "formation_energy_with_spin_orbit_eV_per_atom": -2.411, "band_gap_with_spin_orbit_eV": 0.74, "dimensions_of_bonding": 3, "is_polar": false, "nearest_neighbours_Å": {"Ga–F": 1.83, "Hg–F": 2.02, "Na–F": 2.21}, "neighbours": {"Na": "6 F (2 at 2.21 and 4 at 2.28 Å) [NaF₆ octahedron, angles 76 to 96°]", "Hg": "6 F (2 at 2.02 and 4 at 2.29 Å, the nearest two 180° apart)", "Ga": "6 F (2 at 1.83 and 4 at 1.94 Å) [GaF₆ octahedron, angles 83 to 97°]", "F1": "1 Hg at 2.02 Å and 2 Na at 2.28 Å", "F2": "1 Ga at 1.83 Å and 2 Na at 2.21 Å", "F3": "1 Ga at 1.94 Å, 1 Na at 2.28 Å and 1 Hg at 2.29 Å"}, "shortest_distances_of_other_pairs_Å": {"Na–Na": 3.08, "Hg–Ga": 3.34, "Na–Ga": 3.75, "Na–Hg": 3.87}, "lowest_mixture_of_other_formulas": [{"formula": "NaGaF4", "space_group": "Pbcn", "share_of_atoms": 0.5, "formation_energy_eV_per_atom": -2.979, "structure_is_by_analogy": true}, {"formula": "NaHgF4", "space_group": "I4/mcm", "share_of_atoms": 0.5, "formation_energy_eV_per_atom": -1.907, "structure_is_by_analogy": true}], "energy_above_that_mixture_meV_per_atom": 37}, "notes_on_the_results": {"notes": ["Through its 6 F, Na shares edges with 2 Na, and corners with 4 Hg and 4 Ga. Through its 6 F, Hg shares edges with 2 Ga, and corners with 8 Na. Through its 6 F, Ga shares edges with 2 Hg, and corners with 8 Na.", "At its size, the gap in r²SCAN is typically 20 to 40% too narrow, by our tests, and can be under half the real one."]}, "run_times": {"relaxation_and_ground_state": ["The learned potential PET-MAD, first guess at the structure, which DFT may not use (12 atoms): 17 s on 4 vCPUs (AMD EPYC).", "r²SCAN single point, 7 runs: from 5 s (12 atoms, 108 k-points, light settings) to 19 s (12 atoms, 256 k-points, spin-polarised) on 4 vCPUs, summing to 70 s.", "r²SCAN single point, 5 runs (24 atoms, spin-polarised): from 4 s (72 k-points, light settings) to 19 s (128 k-points) on 16 vCPUs, summing to 51 s.", "r²SCAN relaxation (12 atoms, 108 k-points, spin-polarised, 6 steps): 17 s on 16 vCPUs (Intel Xeon).", "r²SCAN single point with band energies, 3 runs (24 atoms, spin-polarised): from 16 s (45 k-points, bands at 15 k-points) to 36 s (128 k-points, bands at 72 k-points) on 16 vCPUs, summing to 85 s.", "r²SCAN+SOC single point with band energies (24 atoms, 45 k-points, bands at 15 k-points): 40 s on 16 vCPUs (Intel Xeon).", "Together these used 57 vCPU-minutes."]}}